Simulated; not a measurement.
{"formula": "CrSbS3", "space_group": "Pnma", "property": "electric field gradients and quadrupole couplings", "method": {"name": "r²SCAN+rVV10", "program": "dft", "known_error": "In our tests on 74 crystals, none a known magnet or with a U, 83 quadrupole couplings lay typically 10% from the measured ones, but small ones can be far off, and in four salts with nearly degenerate d orbitals Fe's Mössbauer splittings were mostly 1.6 to 3 times too large."}, "notes": ["The gradients are for atoms at rest. Vzz is the tensor's principal value of largest size. A coupling is the size of eQVzz/h, for the isotope's tabulated quadrupole moment Q (Stone, IAEA, INDC(NDS)-0833, 2021). A site's number counts its element's sites in the structure's order.", "Spin–orbit coupling is left out, which can move the gradients at and beside Sb. In our tests it moved some heavy elements' by next to nothing, and Bi's in Bi₂Se₃ by over half.", "The gradients are those of the magnetic state, whose order, uneven filling of the orbitals or slight distortion can give a site a gradient or an asymmetry that the structure's symmetry forbids. Where it makes a site's atoms differ, the largest is given. An NQR line leaves out the hyperfine field of that order, which would split it.", "The remaining notes are on the crystal's structure and ground state.", "Without a U, the gap in r²SCAN+rVV10 of a compound with moments on an open d shell can be several times too narrow.", "r²SCAN+rVV10 can choose the wrong magnetic order, or give one to a crystal that really has none."], "caution": "Some of these results are doubtful; see the notes after them.", "values": {"sites": {"Cr": {"Vzz_1e21_V_per_m2": 1.24, "asymmetry": 0.98, "isotope": "53Cr", "quadrupole_coupling_size_MHz": 4.5, "highest_NQR_line_MHz": 2.58}, "Sb": {"Vzz_1e21_V_per_m2": -20.5, "asymmetry": 0.13, "Vzz_axis": "at 56° to its shortest bond (to S)", "isotope": "121Sb", "quadrupole_coupling_size_MHz": 269, "highest_NQR_line_MHz": 80.3}, "S1": {"Vzz_1e21_V_per_m2": 6.05, "asymmetry": 0.13, "isotope": "33S", "quadrupole_coupling_size_MHz": 10.1, "highest_NQR_line_MHz": 5.09}, "S2": {"Vzz_1e21_V_per_m2": -10.5, "asymmetry": 0.12, "isotope": "33S", "quadrupole_coupling_size_MHz": 17.7, "highest_NQR_line_MHz": 8.87}, "S3": {"Vzz_1e21_V_per_m2": -1.69, "asymmetry": 0.32, "isotope": "33S", "quadrupole_coupling_size_MHz": 2.84, "highest_NQR_line_MHz": 1.44}}}, "structure": {"cell": {"a": 8.773, "b": 3.632, "c": 12.758}, "sites": [["Cr", "4c", 0.157, 0.25, 0.0451], ["Sb", "4c", 0.0262, 0.25, 0.6623], ["S", "4c", 0.1719, 0.25, 0.4884], ["S", "4c", 0.2881, 0.25, 0.2122], ["S", "4c", 0.4996, 0.25, 0.606]], "relaxed_in": "r²SCAN+rVV10", "starting_structure": "a calculated one from the Materials Project"}, "ground_state": {"method": "r²SCAN+rVV10", "program": "dft", "energy_above_hull_meV_per_atom": 0, "magnetic_order": "ferromagnetic"}, "notes_on_the_results": {"notes": ["By Löwdin's projections, Sb's p orbital along the axis of Vzz holds 0.91 electrons, and the two across it 0.73 each on average. These counts move charge from anions to cations, so they compare only between sites with like neighbours, and to about 0.03 electron. So small an imbalance says little about the gradient.", "Where the asymmetry is near 1, Vzz's sign and axis say little."]}, "run_times": {"this_property": ["r²SCAN+rVV10 single point with electric field gradients (20 atoms, 112 k-points, spin-polarised): 37 s on 16 vCPUs (Intel Xeon).", "r²SCAN+rVV10 single point (20 atoms, 112 k-points, spin-polarised): 28 s on 16 vCPUs (AMD EPYC).", "Together these used 17 vCPU-minutes."]}}